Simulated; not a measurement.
{"fragment": "H", "formula": "H", "covered_by": "acac*, 4 in the cell, or 2.2 a nm²", "abbreviations": {"acac": "acetylacetonate, C5H7O2"}, "face": "θ-CuAl₂(001)", "about": "Part of a network of reactions for the thermal atomic layer deposition of CuAl2 on itself. The slab was cut from the crystal at rev-vdW-DF2's lattice (a = 6.044, c = 4.870 Å), and is 7.1 Å thick, with its lowest 55% of atoms held and Al outermost. In rev-vdW-DF2 it had the lowest surface energy of 29 endings of 9 low-index faces that aren't polar, each in its smallest cell, at chemical potentials midway between those of the film's equilibria with its two neighbouring solids. In rev-vdW-DF2's tests of this slab with Cl, CO and an adatom, a finer k-mesh than the energies' moved an energy of adsorption by up to 0.07 eV (5.8%), a wider cell (where the site was the same) by 0.02 eV (1.8%), and more held layers by 0.10 eV (8.0%), where the percentages are of those energies' mean size. The film is taken to be this form of the crystal, though it may grow in another, or be amorphous.", "method": "Plane-wave PAW DFT in our DFT code. rev-vdW-DF2 made the structures and vibrations, from starts that learned potentials proposed, and r²SCAN+rVV10, optB88-vdW and RPBE are single points on those structures. optB88-vdW is close kin to rev-vdW-DF2, so their agreement shows little. RPBE has no dispersion, so it binds large fragments too weakly, to the slab and to each other. A star marks what is adsorbed. Energies are electronic, with no zero-point energy unless they say so. PET-MAD ran with D3 dispersion. The slab is Al80Cu30, with its lowest 60 atoms held, in a cell of 1.83 nm² by 25 Å, with a dipole correction. Its k-mesh is 2×2 shifted for structures and 3×3 for energies, which are extrapolated from a Gaussian smearing of 0.2 eV. Each energy had a search for lower electronic states. rev-vdW-DF2's also tested for a magnet, and the other methods have spin only where it found one. In a bond or a structure the slab's atoms are marked (s) and the layer's (l), and z is from the slab's highest atom under the layer alone. Atoms count as bonded within 1.22 times the sum of their covalent radii plus 0.1 Å, and hollows of different stacking aren't told apart. Wavenumbers are with the slab held still, so by the reduced mass the stretch of a bond to one of its atoms is too low, by up to about half where that atom is much the lighter. The layer is held still too, so the stretch of a heavy atom's bond to one of its light atoms can be several times too low. The layer's copies are spectators, and whatever the equation names is added to them. Every structure has that same count, which stay whole on the slab but are arranged anew, and its energy is taken against the layer alone, as its own search arranged it, which needn't be the lowest way. What is added can squeeze the spectators into the rest of a small cell, which can cost more than on a wide face at this coverage. Only a metal atom that is added, bare or in a complex, may bond to spectators, and not if one of its ligands is their like. Any other bond to one counts as another species, and so as another step. Whether such a layer would form, or last at a process's temperature, isn't tested here.", "the_layer_alone_in_rev-vdW-DF2": {"copies_by_their_bonds": {"C to 1 Al; O to 1 Al; O to 2 Al": 4}}, "known_errors": ["Against 9 binding energies of H, O and small molecules on Ru, Rh and Ir, derived from measurements, the mean absolute error was 0.33 eV (29% of the mean size) in rev-vdW-DF2, 0.49 (43%) in r²SCAN+rVV10, 0.33 (29%) in optB88-vdW and 0.29 (25%) in RPBE. In rev-vdW-DF2, all of them were too strong. RPBE's error is mostly that of NH₃ and two alkanes, which it binds too weakly or not at all. In rev-vdW-DF2, 7 differences between them of over 0.2 eV (0.61 on average) were 25% off, and 100% had the right sign. So rev-vdW-DF2 missed our pass mark (0.2 eV and 25%, with differences under 50% off and 85% right in sign). Trends between faces are barely tested. No measured case had a halogen, a precursor or a large ligand, or was on Mo or a compound.", "That check is of clean faces. Among spectators only two values were checked, water's binding among O on Ru and CO's barrier to burning among O on Rh (with 0.44 of a layer, against the measured 0.5), and the mean absolute error was 0.18 eV (20% of the mean size) in rev-vdW-DF2, 0.33 (37%) in r²SCAN+rVV10, 0.18 (21%) in optB88-vdW and 0.27 (30%) in RPBE. These are too few for a pass.", "A lower arrangement may exist. A fragment that is no step's reactant has seldom had such a start.", "Of 161 random states and tops on covered faces, a search twice as long from another seed found one lower by over 0.1 eV for 29 (18%), by 1.12 eV at most, and only a higher one for 25. It found one for 1 of the 2 that had none.", "In 14 random cases with no spin in the narrower cells, VASP's r²SCAN+rVV10 gave the saddles' heights over their two ends within 0.008 eV of this program's on average (1.0% of their mean size), and 0.04 eV at worst."], "search": "The learned potential PET-MAD relaxed 66 starts, and then 32 changes to the lowest. Some were set aside, as a spectator broke up (6 starts); it bonded to a spectator (2 starts). Another learned potential relaxed the lowest again. DFT relaxed 4 of the proposed structures.", "reaction": "0.5 H2(g) → H*", "its_energy_eV": {"covered": {"rev-vdW-DF2": -0.29, "r²SCAN+rVV10": -0.44, "optB88-vdW": -0.32, "RPBE": -0.11, "range": "0.33 eV, 114% of their mean size (0.15 eV without RPBE)", "signs": "agree"}, "clean": {"rev-vdW-DF2": -0.09, "r²SCAN+rVV10": -0.07, "optB88-vdW": -0.14, "RPBE": -0.03}}, "rise_from_the_clean_face_eV": {"rev-vdW-DF2": -0.19, "r²SCAN+rVV10": -0.37, "optB88-vdW": -0.18, "RPBE": -0.08, "range": "0.29 eV, 141% of their mean size (0.19 eV without RPBE)", "signs": "agree"}, "in_rev-vdW-DF2": {"bonded": "H to 2 Al", "bonded_on_the_clean_face": "H to 1 Al", "bonds_to_the_slab_Å": {"H1–Al(s)": [1.68, 1.68]}, "bader_charge_e": -0.82, "work_function_eV": {"the_layer_alone": 3.61, "with_it": 3.59}, "wavenumbers_cm-1": "596 918 1801", "to_the_nearest_spectators_Å": ["H1–O(l) 2.50", "H1–O(l) 2.50", "H1–O(l) 6.07"], "structure_Å": "H1 0.00 0.00 0.61; Al(s) -1.44 0.57 -0.04; Al(s) 1.44 -0.57 -0.04; O(l) -0.14 -2.30 1.58; O(l) 0.14 2.30 1.59; O(l) 5.31 2.94 0.83"}, "notes": ["Some of the clean face's values are from a cell of another width."], "run_times": ["a search for a fragment's layers with the learned potential PET-MAD (250 atoms): 6,349 s on 16 vCPUs (AMD EPYC).", "anneals by molecular dynamics, and relaxations with a learned potential, and not DFT (166 atoms): 135 s on one shared H100.", "relaxations with a learned potential, and not DFT, 2 runs (166 to 167 atoms): 3 to 4 s each on one shared H100.", "rev-vdW-DF2 relaxation of a slab in our DFT code, 9 runs (166 to 167 atoms): 124 to 478 s each on 16 vCPUs (AMD EPYC, Intel Xeon).", "rev-vdW-DF2 single point on a slab in our DFT code, with a search for lower electronic states, 4 runs (166 to 167 atoms): 58 to 300 s each on 16 vCPUs (AMD EPYC).", "a search for a fragment's poses with the learned potential PET-MAD (111 atoms): 78 s on 16 vCPUs (AMD EPYC).", "a search for a fragment's poses among spectators with the learned potential PET-MAD (167 atoms): 549 s on 16 vCPUs (AMD EPYC).", "r²SCAN+rVV10 single point on a slab in our DFT code, with a search for lower electronic states, 2 runs (166 to 167 atoms): 247 to 309 s each on 16 vCPUs (AMD EPYC).", "optB88-vdW single point on a slab in our DFT code, with a search for lower electronic states, 2 runs (166 to 167 atoms): 88 to 130 s each on 16 vCPUs (AMD EPYC).", "RPBE single point on a slab in our DFT code, with a search for lower electronic states, 2 runs (166 to 167 atoms): 59 to 102 s each on 16 vCPUs (AMD EPYC).", "rev-vdW-DF2 force constants of an adsorbate by finite differences in our DFT code (167 atoms): 633 s on 16 vCPUs (Intel Xeon)."]}